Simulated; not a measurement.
{"formula": "BiSbTe3", "space_group": "R3m", "property": "point defect", "of": {"defect": "Bi on Sb's site"}, "method": {"name": "HSE06 supercell at one k-point, with the atoms held where r²SCAN+rVV10 left them after a search in PBEsol, and corrected for its size", "program": "VASP 6.6.1, with our DFT code for the band gap and the permittivities, and pydefect 0.10.1 for the correction", "known_error": "This sort of defect wasn't checked systematically, but donors' levels deeper than 0.1 eV were 0.3 eV from measured ones on average, and anion vacancies' 0.5 eV."}, "notes": ["An electron that might trap itself beside it wasn't sought. Only the nearest neighbours are listed, so longer bonds may be left out.", "The remaining notes are on the crystal's structure and ground state.", "Without spin–orbit coupling, the gap in r²SCAN+rVV10 of a compound of Pb, Bi or Po can be far wider than the real one, as it is in PbTe and Bi₂Te₃.", "With spin–orbit coupling a gap in r²SCAN+rVV10 is usually too narrow, so it needn't be nearer the real one than the gap without."], "caution": "Some of these results are doubtful; see the notes after them.", "values": {"host_band_gap_eV": 0.64, "stable_charges": [0], "transition_levels": []}, "structure": {"cell": {"a": 4.338, "c": 31.251}, "sites": [["Bi", "3a", 0, 0, 0], ["Sb", "3a", 0, 0, 0.2046], ["Te", "3a", 0, 0, 0.3893], ["Te", "3a", 0, 0, 0.6006], ["Te", "3a", 0, 0, 0.8181]], "relaxed_in": "r²SCAN+rVV10", "starting_structure": "a calculated one from the Materials Project"}, "ground_state": {"method": "r²SCAN+rVV10", "program": "our DFT code", "energy_above_hull_meV_per_atom": 2, "magnetic_order": "none"}, "notes_on_the_results": {"notes": ["Charges from +2 to −2 were calculated, in a supercell of 50 atoms whose images lie 11.5 Å apart. There, at one mean-value k-point, away from Γ, VASP relaxed 13 defect structures with PBEsol, and then, with r²SCAN+rVV10, the best at each charge that the defect held. A relaxation stops, often at its first step in the second functional, once it is predicted to gain under 4 meV more in the first or 8 meV in the second, and that gain is counted. One that runs out of steps may have up to 50 meV left. The size correction (after Kumagai and Oba) uses a static permittivity of 23 to 150 by axis, from our DFT code's perturbation theory with r²SCAN. That functional gives this crystal a direct gap of only 0.51 eV, so the permittivity is a rough one, from a coarse k-mesh that avoids the points of high symmetry.", "VASP then ran HSE06 on one of the defect's structures and on the perfect cell, with the atoms held. Those are the states that were stable in r²SCAN or might become so, and the hybrid hasn't tested any other charge. The valence-band top is the perfect cell's highest level, moved by r²SCAN's step from its k-point to the true top, and the gap of 0.6 eV is HSE06's by our DFT code. Spin–orbit coupling is left out, and may narrow that gap by up to about 1 eV.", "The defect is neutral at every Fermi level, with no level found in the gap. No positive state was found to be stable in the gap. No negative state was found to be stable in the gap.", "Counting from the valence-band top, the study from r²SCAN+rVV10's energies, in the same gap, has no level in the gap.", "At a charge of 0, it has 6 Te at 3.07 to 3.23 Å, where Sb had 6 Te at 3.01 to 3.18 Å."]}, "run_times": {"this_property": ["Our DFT code, r²SCAN single point, 2 runs (5 atoms): 9 s (64 k-points) and 10 s (338 k-points) on 4 vCPUs.", "Our DFT code, r²SCAN single point with band energies, 4 runs (5 atoms): from 8 s (144 k-points, bands at 14 k-points) to 15 s (144 k-points, bands at 88 k-points) on 4 vCPUs, summing to 39 s.", "Our DFT code, HSE06 single point with band energies (5 atoms, 100 k-points, bands at 9 k-points): 97 s on 16 vCPUs (AMD EPYC).", "Our DFT code, r²SCAN DFPT permittivity and Born charges with their ground state (5 atoms, 50 k-points): 2.5 min on 4 vCPUs (AMD EPYC).", "Our DFT code, r²SCAN DFPT Γ-point phonons with their ground state (5 atoms, 50 k-points): 6.8 min on 4 vCPUs (Intel Xeon 6975P-C).", "pydefect, finite-size charge corrections, 12 runs: 2 to 3 s each on 4 vCPUs (Intel Xeon), summing to 31 s.", "Its runs, timed or not, include those on the perfect crystal, and the semilocal search for the defect's structures."]}}